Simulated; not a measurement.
{"formula": "NiSi2", "space_group": "Fm-3m", "property": "dilute substitutional solute", "of": {"solute": "V"}, "method": {"name": "r²SCAN supercell, relaxed in a fixed cell and corrected for its strain", "program": "dft", "known_error": "In pure non-magnetic metals, plain r²SCAN missed 22 measured heats of solution by 0.13 eV on average and up to 0.5, 32 changes of volume by 0.6 Å³ and up to 3.8, with transition metals' the worst, and 18 bindings with a vacancy by 0.07 eV and up to 0.2, and all three heats at saturation were 0.3 to 0.7 eV too high; no compound was checked."}, "notes": ["One atom of V took the place of one of Si or Ni in a supercell of 48 atoms that repeats every 9.3 Å, and the atoms were relaxed in the fixed cell. Each of two unlike sites was calculated.", "No site between the atoms was calculated. Each relaxation kept its starting symmetry, so a lower form with less would have been missed. Zero-point motion and the entropy of vibrations are left out."], "structure": {"cell": {"a": 5.384}, "sites": [["Ni", "4a", 0, 0, 0], ["Si", "8c", 0.25, 0.25, 0.25]], "relaxed_in": "r²SCAN", "starting_structure": "a measured one from the Crystallography Open Database"}, "values": {"replaces": "Si", "heat_of_solution_from_its_element_eV": -0.16, "chemical_potential_of_the_replaced_atom_for_that_heat_from_its_element_eV": -0.1, "heat_of_solution_at_saturation_eV": 1.02, "change_of_volume_Å3_per_solute_atom": 0.9, "solute_moment_μB": 1.6}, "ground_state": {"method": "r²SCAN", "program": "dft", "energy_above_hull_meV_per_atom": 0, "magnetic_order": "none"}, "notes_on_the_results": {"notes": ["Its heat of solution on Si is −0.16 eV, counted from bcc V (space group Im-3m), so dissolving it gives off heat. That is for the growth of the host that favours the solute most, with a chemical potential, counted from the element at 0 K, of −0.10 eV for Si, in equilibrium with solid NiSi from the Materials Project. It would be 0.01 eV on Ni, in the growth that favours each. So those differences aren't site preferences. In a growth in which the host is poorest in Si, the V prefers the site of Si to that of Ni by 0.38 eV. In a growth in which the host is poorest in Ni, the V prefers the site of Si to that of Ni by 0.07 eV. At saturation the heat on Si is 1.02 eV, with chemical potentials, counted from the elements at 0 K, of −1.19 eV for V and −0.10 eV for Si, in equilibrium with solid NiSi from the Materials Project and solid VSi₂ from the Materials Project. The higher that is, the less dissolves.", "Relaxing moves the nearest atoms: 4 Ni by 0.10 Å outwards on average; 6 Si by 0.03 Å inwards on average. By the cell's stress and the host's bulk modulus, each atom of V would swell the crystal by 0.9 Å³, or 7% of a mean atom's volume. The V has a moment of 1.65 μB. A real solute's may fluctuate or be screened, which this calculation can't show, and its size and heat depend on it. The cell has a net moment of 2.30 μB, along the solute's. The host's largest moments, up to 0.11 μB, are on 4 Ni at 2.3 Å from the solute's site."]}, "run_times": {"this_property": ["Choice of a supercell: 4 s on 16 vCPUs (AMD EPYC).", "r²SCAN single point, 3 runs (3 atoms, 5,488 k-points): 6 to 7 s each on 4 vCPUs, summing to 19 s.", "r²SCAN single point, 4 runs (48 atoms, spin-polarised): from 14 s (3×3×3 k-mesh) to 84 s (7×7×7 k-mesh) on 16 vCPUs (AMD EPYC), summing to 3.0 min.", "r²SCAN relaxation in a fixed cell, 6 runs (48 atoms, 3×3×3 k-mesh, 4 steps): from 12 s to 33 s (spin-polarised) on 16 vCPUs (AMD EPYC), summing to 1.8 min.", "Together these used 79 vCPU-minutes.", "Its runs, timed or not, include those on the perfect crystal, but not any shared ones behind its elements' energies and its competing phases."]}}